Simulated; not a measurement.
{"series": "XPS lines: O in place of the N on the dangling bonds in a stack of SiO₂ on the polar faces of GaN", "what_changes": "the site. The atom with the hole differs too, as each member says", "about": "These values are gathered from the members' own records, and the series may have further members that aren't given here. A pair of members is compared in the methods that have both. The methods disagree on it if two put it in opposite orders, each by more than any stated margin, and it's otherwise too close to tell if one is within that margin. Signs are counted likewise. A percentage is null where the mean size is within the margin. Agreement between methods doesn't show that they're right.", "quantities": [{"quantity": "the change that the defect makes in an atom's Ga 2p binding energy, in eV, with the defect in charge 0", "methods_and_checks": ["XPS binding energies by ΔSCF in VASP 6.6.1, with plane waves to 420 eV and PAW potentials, in the screened hybrid HSE06, the meta-GGA r²SCAN and the GGA PBEsol, each self-consistent. A binding energy is the total energy with one core electron taken from one atom, less the ground state's, with the atoms held. The valence electrons relax about the hole. The hole is spherical and has no spin, and the other core electrons are frozen, so there are no multiplets, spin–orbit splittings, satellites or widths. The structures were relaxed beforehand in our DFT code's HSE06. The runs have the one k-point (¼, ¼, ¼). The electron leaves the cell, and the hole's periodic images are removed by this study's own solution of Komsa and Pasquarello's model, with the layers' calculated optical permittivities. That leaves a lone hole at its nearest interface, with the thick layer on each side going on for ever, and with any layer of under 8.5 Å between them as it is. No layer has free carriers. The defect has the lowest form that a search found near its site, from starts that were built by rule or proposed by learned potentials. It's named as it was built, and its bonds show what it became. Only a few of the added and near atoms have a hole. Most near ones were picked for a bond to an added atom or for the largest change of their potential in our DFT code, so they aren't typical. Each charge has the spin that a search for lower electronic states found in our DFT code, and keeps it with the hole. Of the charges that stayed at the defect, those given are up to three that HSE06 has lowest as the Fermi level crosses the gap of GaN, with the one at its top, and the neutral one of a bare O vacancy. None under −4 was tried, and those over +4 only for some impurities and added protons. The defect's own images are removed by that model too, with static permittivities, and its cell is lined up with the clean stack at the far atoms. Each binding energy is calculated as a difference from the same line in a gas. A shift uses no measured value. The valence edge of GaN is its bulk's, at the layer's middle in the clean stack, in each functional's own bands, and a crystal's includes spin–orbit coupling. Its distance from this cell's last filled level is our DFT code's, with r²SCAN's for PBEsol. A measurement from the Fermi level is higher by that level's height over the edge. Against measurements, this study's HSE06 values (r²SCAN's at metals) were off on average by 0.32 eV (28.4%) in 55 shifts of atoms at interfaces or defects (with the right sign in 50 of the 51 of 0.3 eV or more), 0.33 eV (12.1%) in 16 shifts between layers (with the right sign in 16 of the 16 of 0.3 eV or more) and 0.42 eV (42% of a typical shift of 1 eV) in 38 lines counted from another element's or from a metal's Fermi level. Our marks are 25% with nine right signs in ten for each of the first two groups, and 0.5 eV for the third. By those, the first misses. Without GeO₂'s values, whose miss led us to change Ge's PAW file, the first group was 0.29 eV (26.6%) off, and the first misses. 49 more measured values have no calculated one. A measured peak's assignment to a bonding is itself often inferred, and some were measured on another shell, as Ga's and Ge's 3d. Of the shifts in the first two groups, Ga's 6 were 0.39 eV (55%) off, too small. As a test of the frozen core, HSE06's shifts between gas molecules were set against all-electron ΔSCF in PySCF: Ga 2p was, on average over 2 shifts, 0.08 eV (5%) too large. Each value is one atom's, in one small model, and atoms of one bonding differ by a few tenths of an eV in a glass. The core is frozen but for the hole."], "members": [{"member": "a dangling bond on N, backed by three Ga, with O in place of the N (built at H173 and N7), 1.1 Å into the GaN from interface 2: Ga25, bonded to the added O, with bonds to three N and one O", "HSE06": 0.22, "r²SCAN": 0.2, "PBEsol": 0.19}, {"member": "a dangling bond on N, backed by three Ga, with O in place of the N (built at H174 and N15), 1.0 Å into the GaN from interface 2: Ga29, bonded to the added O, with bonds to three N and one O", "HSE06": 0.24, "r²SCAN": 0.22, "PBEsol": 0.21}], "agreement": {"margin": 0.1, "all methods": {"on_each_member's_sign": {"agree": 2, "disagree": 0}, "on_each_pair's_order": {"agree": 0, "disagree": 0, "too_close_to_tell": 1}}, "r²SCAN against HSE06": {"on_each_member's_sign": {"agree": 2, "disagree": 0}, "on_each_pair's_order": {"agree": 0, "disagree": 0, "too_close_to_tell": 1}, "mean_difference": -0.02, "mean_absolute_difference_as_percent_of_the_mean_size": 8.7, "mean_absolute_difference_in_changes_between_members_as_percent_of_their_mean_size": null}, "PBEsol against HSE06": {"on_each_member's_sign": {"agree": 2, "disagree": 0}, "on_each_pair's_order": {"agree": 0, "disagree": 0, "too_close_to_tell": 1}, "mean_difference": -0.03, "mean_absolute_difference_as_percent_of_the_mean_size": 13.0, "mean_absolute_difference_in_changes_between_members_as_percent_of_their_mean_size": null}}}, {"quantity": "the added atom's O 1s binding energy from the valence edge of GaN, in eV, with the defect in charge 0", "methods_and_checks": ["XPS binding energies by ΔSCF in VASP 6.6.1, with plane waves to 420 eV and PAW potentials, in the screened hybrid HSE06, the meta-GGA r²SCAN and the GGA PBEsol, each self-consistent. A binding energy is the total energy with one core electron taken from one atom, less the ground state's, with the atoms held. The valence electrons relax about the hole. The hole is spherical and has no spin, and the other core electrons are frozen, so there are no multiplets, spin–orbit splittings, satellites or widths. The structures were relaxed beforehand in our DFT code's HSE06. The runs have the one k-point (¼, ¼, ¼). The electron leaves the cell, and the hole's periodic images are removed by this study's own solution of Komsa and Pasquarello's model, with the layers' calculated optical permittivities. That leaves a lone hole at its nearest interface, with the thick layer on each side going on for ever, and with any layer of under 8.5 Å between them as it is. No layer has free carriers. The defect has the lowest form that a search found near its site, from starts that were built by rule or proposed by learned potentials. It's named as it was built, and its bonds show what it became. Only a few of the added and near atoms have a hole. Most near ones were picked for a bond to an added atom or for the largest change of their potential in our DFT code, so they aren't typical. Each charge has the spin that a search for lower electronic states found in our DFT code, and keeps it with the hole. Of the charges that stayed at the defect, those given are up to three that HSE06 has lowest as the Fermi level crosses the gap of GaN, with the one at its top, and the neutral one of a bare O vacancy. None under −4 was tried, and those over +4 only for some impurities and added protons. The defect's own images are removed by that model too, with static permittivities, and its cell is lined up with the clean stack at the far atoms. Each binding energy is calculated as a difference from the same line in a gas, and put on an absolute scale by the measured O 1s at 539.9 eV in H₂O (as given in Huang, J. Chem. Theory Comput., 20, 7990, 2024). A shift uses no measured value. The valence edge of GaN is its bulk's, at the layer's middle in the clean stack, in each functional's own bands, and a crystal's includes spin–orbit coupling. Its distance from this cell's last filled level is our DFT code's, with r²SCAN's for PBEsol. A measurement from the Fermi level is higher by that level's height over the edge. Against measurements, this study's HSE06 values (r²SCAN's at metals) were off on average by 0.32 eV (28.4%) in 55 shifts of atoms at interfaces or defects (with the right sign in 50 of the 51 of 0.3 eV or more), 0.33 eV (12.1%) in 16 shifts between layers (with the right sign in 16 of the 16 of 0.3 eV or more) and 0.42 eV (42% of a typical shift of 1 eV) in 38 lines counted from another element's or from a metal's Fermi level. Our marks are 25% with nine right signs in ten for each of the first two groups, and 0.5 eV for the third. By those, the first misses. Without GeO₂'s values, whose miss led us to change Ge's PAW file, the first group was 0.29 eV (26.6%) off, and the first misses. 49 more measured values have no calculated one. A measured peak's assignment to a bonding is itself often inferred, and some were measured on another shell, as Ga's and Ge's 3d. Of the shifts in the first two groups, O's 12 were 0.50 eV (32.1%) off. As a test of the frozen core, HSE06's shifts between gas molecules were set against all-electron ΔSCF in PySCF: O 1s was, on average over 15 shifts, 0.02 eV (1%) off. Each value is one atom's, in one small model, and atoms of one bonding differ by a few tenths of an eV in a glass. The core is frozen but for the hole."], "members": [{"member": "a dangling bond on N, backed by three Ga, with O in place of the N (built at H173 and N7), 1.1 Å into the GaN from interface 2: O267, added, with bonds to three Ga", "HSE06": 529.08, "r²SCAN": 529.67, "PBEsol": 530.02}, {"member": "a dangling bond on N, backed by three Ga, with O in place of the N (built at H174 and N15), 1.0 Å into the GaN from interface 2: O267, added, with bonds to three Ga", "HSE06": 529.14, "r²SCAN": 529.73, "PBEsol": 530.07}], "agreement": {"margin": 0.1, "all methods": {"on_each_member's_sign": {"agree": 2, "disagree": 0}, "on_each_pair's_order": {"agree": 0, "disagree": 0, "too_close_to_tell": 1}}, "r²SCAN against HSE06": {"on_each_member's_sign": {"agree": 2, "disagree": 0}, "on_each_pair's_order": {"agree": 0, "disagree": 0, "too_close_to_tell": 1}, "mean_difference": 0.59, "mean_absolute_difference_as_percent_of_the_mean_size": 0.1, "mean_absolute_difference_in_changes_between_members_as_percent_of_their_mean_size": null}, "PBEsol against HSE06": {"on_each_member's_sign": {"agree": 2, "disagree": 0}, "on_each_pair's_order": {"agree": 0, "disagree": 0, "too_close_to_tell": 1}, "mean_difference": 0.935, "mean_absolute_difference_as_percent_of_the_mean_size": 0.2, "mean_absolute_difference_in_changes_between_members_as_percent_of_their_mean_size": null}}}]}